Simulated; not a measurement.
{"series": "Ions by the loss of NH from the imines X=NH, in the gas", "what_changes": "the group X", "about": "These values are gathered from the members' own records, and the series may have further members that aren't given here. A pair of members is compared in the methods that have both. The methods disagree on it if two put it in opposite orders, each by more than any stated margin, and it's otherwise too close to tell if one is within that margin. Signs are counted likewise. A percentage is null where the mean size is within the margin. Agreement between methods doesn't show that they're right.", "quantities": [{"quantity": "the threshold at 0 K of dissociative attachment, with the electron on what is lost, in eV", "methods_and_checks": ["A threshold is the least energy that an electron has to bring for the parts at rest, with no barrier or resonance calculated, and a negative one means that the step gives out energy. Single points in PySCF, in a triple-zeta basis with diffuse functions (quadruple zeta for CCSD(T)), on ωB97X-D3(BJ) structures, with a shared spin–orbit shift and, unless the value is vertical, zero-point energy. A member may never have been made. Each ion has the lowest form that any start reached. Other isomers weren't searched for, and may lie lower. Thresholds of attachment aren't checked against measurements."], "members": [{"member": "e⁻ + CH2=NH → CH2 + NH⁻", "ωB97M-V": 6.43, "PBE0-D3(BJ)": 6.31, "r²SCAN-D4": 6.01, "B2GP-PLYP-D3(BJ)": 6.36, "CCSD(T)": 6.37}, {"member": "e⁻ + HNCO → CO + NH⁻", "ωB97M-V": 3.44, "PBE0-D3(BJ)": 3.82, "r²SCAN-D4": 3.76, "B2GP-PLYP-D3(BJ)": 3.55, "CCSD(T)": 3.32}, {"member": "e⁻ + HN3 → N2 + NH⁻", "ωB97M-V": 0.31, "PBE0-D3(BJ)": 0.77, "r²SCAN-D4": 0.76, "B2GP-PLYP-D3(BJ)": 0.44, "CCSD(T)": 0.23}, {"member": "e⁻ + SiH2=NH → SiH2 + NH⁻", "ωB97M-V": 4.26, "PBE0-D3(BJ)": 4.36, "r²SCAN-D4": 4.41, "B2GP-PLYP-D3(BJ)": 4.43, "CCSD(T)": 4.32}], "agreement": {"margin": 0.05, "all methods": {"on_each_member's_sign": {"agree": 4, "disagree": 0}, "on_each_pair's_order": {"agree": 6, "disagree": 0}}, "PBE0-D3(BJ) against ωB97M-V": {"on_each_member's_sign": {"agree": 4, "disagree": 0}, "on_each_pair's_order": {"agree": 6, "disagree": 0}, "mean_difference": 0.205, "mean_absolute_difference_as_percent_of_the_mean_size": 7.3, "mean_absolute_difference_in_changes_between_members_as_percent_of_their_mean_size": 10.5}, "r²SCAN-D4 against ωB97M-V": {"on_each_member's_sign": {"agree": 4, "disagree": 0}, "on_each_pair's_order": {"agree": 6, "disagree": 0}, "mean_difference": 0.125, "mean_absolute_difference_as_percent_of_the_mean_size": 9.3, "mean_absolute_difference_in_changes_between_members_as_percent_of_their_mean_size": 14.5}, "B2GP-PLYP-D3(BJ) against ωB97M-V": {"on_each_member's_sign": {"agree": 4, "disagree": 0}, "on_each_pair's_order": {"agree": 6, "disagree": 0}, "mean_difference": 0.085, "mean_absolute_difference_as_percent_of_the_mean_size": 3.3, "mean_absolute_difference_in_changes_between_members_as_percent_of_their_mean_size": 3.9}, "CCSD(T) against ωB97M-V": {"on_each_member's_sign": {"agree": 4, "disagree": 0}, "on_each_pair's_order": {"agree": 6, "disagree": 0}, "mean_difference": -0.05, "mean_absolute_difference_as_percent_of_the_mean_size": 2.2, "mean_absolute_difference_in_changes_between_members_as_percent_of_their_mean_size": 2.9}}}, {"quantity": "the threshold at 0 K of dissociative ionisation, in eV", "methods_and_checks": ["A threshold is the least energy that an electron has to bring for the parts at rest, with no barrier or resonance calculated, and a negative one means that the step gives out energy. Single points in PySCF, in a triple-zeta basis with diffuse functions (quadruple zeta for CCSD(T)), on ωB97X-D3(BJ) structures, with a shared spin–orbit shift and, unless the value is vertical, zero-point energy. A member may never have been made. Each ion has the lowest form that any start reached. Other isomers weren't searched for, and may lie lower. The check that follows covers only the members that are marked as within it. On 16 measured thresholds of dissociative ionisation (of halomethanes, three hydrides and three carbonyls), ωB97M-V is off by a mean of 0.25 eV (2.1%), which passes the limit of 3% that was set beforehand, as do its trends."], "members": [{"member": "e⁻ + CH2=NH → CH2⁺ + NH + 2 e⁻", "note": "It's within the check.", "ωB97M-V": 17.02, "PBE0-D3(BJ)": 17.01, "r²SCAN-D4": 16.91, "B2GP-PLYP-D3(BJ)": 16.86, "CCSD(T)": 17.02}, {"member": "e⁻ + HNCO → CO⁺ + NH + 2 e⁻", "note": "It's within the check.", "ωB97M-V": 17.96, "PBE0-D3(BJ)": 18.03, "r²SCAN-D4": 17.9, "B2GP-PLYP-D3(BJ)": 17.82, "CCSD(T)": 17.62}, {"member": "e⁻ + N2H2 → NH⁺ + NH + 2 e⁻", "note": "It's within the check. The methods disagree on the spin of NH⁺: the quartet is lower in PBE0-D3(BJ) and r²SCAN-D4, by up to 0.21 eV. The relaxed NH⁺ is taken as the doublet in every method. In the reference determinant of CCSD(T), NH⁺ is a mixture of spins (⟨S²⟩ is 1.07, against 0.75 for a pure doublet), which makes CCSD(T) less sure.", "ωB97M-V": 18.68, "PBE0-D3(BJ)": 18.77, "r²SCAN-D4": 18.54, "B2GP-PLYP-D3(BJ)": 18.56, "CCSD(T)": 18.66}, {"member": "e⁻ + HN3 → N2⁺ + NH + 2 e⁻", "note": "It's within the check. ωB97M-V is 0.48 eV from CCSD(T) for this value, so the main value is unsure.", "ωB97M-V": 16.57, "PBE0-D3(BJ)": 16.73, "r²SCAN-D4": 16.62, "B2GP-PLYP-D3(BJ)": 16.25, "CCSD(T)": 16.09}, {"member": "e⁻ + SiH2=NH → SiH2⁺ + NH + 2 e⁻", "ωB97M-V": 13.61, "PBE0-D3(BJ)": 13.52, "r²SCAN-D4": 13.58, "B2GP-PLYP-D3(BJ)": 13.57, "CCSD(T)": 13.73}], "agreement": {"margin": 0.05, "all methods": {"on_each_member's_sign": {"agree": 5, "disagree": 0}, "on_each_pair's_order": {"agree": 10, "disagree": 0}}, "PBE0-D3(BJ) against ωB97M-V": {"on_each_member's_sign": {"agree": 5, "disagree": 0}, "on_each_pair's_order": {"agree": 10, "disagree": 0}, "mean_difference": 0.044, "mean_absolute_difference_as_percent_of_the_mean_size": 0.5, "mean_absolute_difference_in_changes_between_members_as_percent_of_their_mean_size": 5.2}, "r²SCAN-D4 against ωB97M-V": {"on_each_member's_sign": {"agree": 5, "disagree": 0}, "on_each_pair's_order": {"agree": 10, "disagree": 0}, "mean_difference": -0.058, "mean_absolute_difference_as_percent_of_the_mean_size": 0.5, "mean_absolute_difference_in_changes_between_members_as_percent_of_their_mean_size": 4.0}, "B2GP-PLYP-D3(BJ) against ωB97M-V": {"on_each_member's_sign": {"agree": 5, "disagree": 0}, "on_each_pair's_order": {"agree": 10, "disagree": 0}, "mean_difference": -0.156, "mean_absolute_difference_as_percent_of_the_mean_size": 0.9, "mean_absolute_difference_in_changes_between_members_as_percent_of_their_mean_size": 5.2}, "CCSD(T) against ωB97M-V": {"on_each_member's_sign": {"agree": 5, "disagree": 0}, "on_each_pair's_order": {"agree": 10, "disagree": 0}, "mean_difference": -0.144, "mean_absolute_difference_as_percent_of_the_mean_size": 1.1, "mean_absolute_difference_in_changes_between_members_as_percent_of_their_mean_size": 13.4}}}, {"quantity": "the threshold at 0 K of dissociative attachment, with the electron on what remains, in eV", "methods_and_checks": ["A threshold is the least energy that an electron has to bring for the parts at rest, with no barrier or resonance calculated, and a negative one means that the step gives out energy. Single points in PySCF, in a triple-zeta basis with diffuse functions (quadruple zeta for CCSD(T)), on ωB97X-D3(BJ) structures, with a shared spin–orbit shift and, unless the value is vertical, zero-point energy. A member may never have been made. Each ion has the lowest form that any start reached. Other isomers weren't searched for, and may lie lower. Thresholds of attachment aren't checked against measurements."], "members": [{"member": "e⁻ + CH2=NH → CH2⁻ + NH", "ωB97M-V": 6.09, "PBE0-D3(BJ)": 5.99, "r²SCAN-D4": 5.78, "B2GP-PLYP-D3(BJ)": 6.05, "CCSD(T)": 6.04}, {"member": "e⁻ + N2H2 → NH⁻ + NH", "ωB97M-V": 4.93, "PBE0-D3(BJ)": 4.84, "r²SCAN-D4": 4.61, "B2GP-PLYP-D3(BJ)": 4.8, "CCSD(T)": 4.86}, {"member": "e⁻ + SiH2=NH → SiH2⁻ + NH", "ωB97M-V": 3.59, "PBE0-D3(BJ)": 3.34, "r²SCAN-D4": 3.33, "B2GP-PLYP-D3(BJ)": 3.65, "CCSD(T)": 3.56}], "agreement": {"margin": 0.05, "all methods": {"on_each_member's_sign": {"agree": 3, "disagree": 0}, "on_each_pair's_order": {"agree": 3, "disagree": 0}}, "PBE0-D3(BJ) against ωB97M-V": {"on_each_member's_sign": {"agree": 3, "disagree": 0}, "on_each_pair's_order": {"agree": 3, "disagree": 0}, "mean_difference": -0.147, "mean_absolute_difference_as_percent_of_the_mean_size": 3.0, "mean_absolute_difference_in_changes_between_members_as_percent_of_their_mean_size": 6.4}, "r²SCAN-D4 against ωB97M-V": {"on_each_member's_sign": {"agree": 3, "disagree": 0}, "on_each_pair's_order": {"agree": 3, "disagree": 0}, "mean_difference": -0.297, "mean_absolute_difference_as_percent_of_the_mean_size": 6.1, "mean_absolute_difference_in_changes_between_members_as_percent_of_their_mean_size": 2.4}, "B2GP-PLYP-D3(BJ) against ωB97M-V": {"on_each_member's_sign": {"agree": 3, "disagree": 0}, "on_each_pair's_order": {"agree": 3, "disagree": 0}, "mean_difference": -0.0367, "mean_absolute_difference_as_percent_of_the_mean_size": 1.6, "mean_absolute_difference_in_changes_between_members_as_percent_of_their_mean_size": 7.6}, "CCSD(T) against ωB97M-V": {"on_each_member's_sign": {"agree": 3, "disagree": 0}, "on_each_pair's_order": {"agree": 3, "disagree": 0}, "mean_difference": -0.05, "mean_absolute_difference_as_percent_of_the_mean_size": 1.0, "mean_absolute_difference_in_changes_between_members_as_percent_of_their_mean_size": 1.6}}}]}